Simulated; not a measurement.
{"step": "Mo(CH3)Cl* → Mo(CH3)* + Cl*", "face": "Mo(321)", "about": "Part of a network of reactions for the thermal atomic layer deposition of Mo on itself. The slab was cut from the crystal at rev-vdW-DF2's lattice (a = 3.149 Å), and is 8.2 Å thick, with its lowest 45% of atoms held. It has narrow (110) terraces, between close-packed steps. In rev-vdW-DF2's tests of this slab with Cl, CO and an adatom, a finer k-mesh than the energies' moved an energy of adsorption by up to 0.02 eV (0.9%), a wider cell (where the site was the same) by 0.010 eV (0.5%), and more held layers by 0.007 eV (0.4%), where the percentages are of those energies' mean size.", "method": "Plane-wave PAW DFT in our DFT code. rev-vdW-DF2 made the structures and vibrations, from starts that learned potentials proposed, and r²SCAN+rVV10, optB88-vdW and RPBE are single points on those structures. optB88-vdW is close kin to rev-vdW-DF2, so their agreement shows little, and RPBE has no dispersion, so it binds large fragments too weakly. A star marks what is adsorbed. Each fragment is alone in its cell on a clean face, where a film that grows is crowded and rough. Energies are electronic, with no zero-point energy unless they say so. The slab is Mo66, with its lowest 30 atoms held, in a cell of 1.11 nm² by 25 Å, with a dipole correction. Its k-mesh is 2×2 shifted for structures and 3×3 for energies, which are extrapolated from a Gaussian smearing of 0.2 eV. Each energy had a search for lower electronic states. rev-vdW-DF2's also tested for a magnet, and the other methods have spin only where it found one. Wavenumbers are with the slab held still, so by the reduced mass the stretch of a bond to one of its atoms is too low, by up to about half where that atom is much the lighter. Reactants and products are each at their lowest found, and apart, from runs that aren't among those timed here. Atoms count as bonded within 1.22 times the sum of their covalent radii plus 0.1 Å, and hollows of different stacking aren't told apart.", "search": "The learned potential PET-MAD began 18 scans and 40 guesses with the bonds half made, and refined the lowest, which it also tried at 24 other places. Another learned potential climbed from 32 copies of the lowest tops. DFT tried 3 of the lowest paths, and a lower one may exist. Moves between sites and conformers are taken to be faster than the step. One calculator jumped between all these structures, which is the likely cause of any warning on its trajectory's energy.", "known_errors": ["Against 15 barriers of small molecules on Ru, Rh, Ir and NiAl, derived from measurements (three are those of functionals that match molecular beams, one of them RPBE), the mean absolute error was 0.41 eV (46% of the mean size) in rev-vdW-DF2, 0.50 (55%) in r²SCAN+rVV10, 0.35 (39%) in optB88-vdW and 0.16 (18%) in RPBE. On average rev-vdW-DF2 put the 7 from the gas 0.56 eV (77%) too low, the 5 splittings on the surface 0.29 eV (31%) too low and the 3 recombinations 0.28 eV (22%) too high. In rev-vdW-DF2, 29 differences between them of over 0.2 eV (0.87 on average) were 58% off, and 86% had the right sign. So rev-vdW-DF2 missed our pass mark (0.2 eV and 25%, with differences under 50% off and 85% right in sign). RPBE met it. Trends between faces are barely tested. No measured case had a halogen, a precursor or a large ligand, or was on Mo or a silicide.", "In all 26 whole reactions that were checked against tabulated enthalpies (of metal halides, carbonyls and RuO₄), all four methods put the way from the gaseous precursor to the film too far uphill, by a mean 1.6 to 1.9 eV a molecule (47% to 57% of the mean size). Their spread doesn't show this error, and how it's shared among the steps is unknown.", "A random 162 steps were searched again on PET-MAD alone, about three times as hard and from another seed. In rev-vdW-DF2 its top was over 0.1 eV lower (about 14% of a typical barrier) in 24, and that much higher in 11. Only 10 of the lower ones were converged saddles that lead to the products, and those were at most 0.5 eV lower.", "As a test of the program alone, VASP made r²SCAN+rVV10 single points on the same structures for 1099 steps of smaller fragments without spin. Its barriers differed from our DFT code's by a mean 0.004 eV (0.6% of their mean size), and by at most 0.03."], "outcome": "The top is a saddle that was converged on DFT's forces, with a negative curvature along its mode. DFT relaxations from its two sides gave the structures before and after it. Those could stop at 0.05 eV/Å, so either may be a shelf and no true minimum.", "top_above_the_reactants_eV": {"rev-vdW-DF2": 0.07, "r²SCAN+rVV10": 0.06, "optB88-vdW": 0.05, "RPBE": 0.03, "range": "0.04 eV, of values near zero (0.02 eV without RPBE)"}, "reaction_energy_eV": {"rev-vdW-DF2": -0.3, "r²SCAN+rVV10": -0.38, "optB88-vdW": -0.3, "RPBE": -0.43, "range": "0.13 eV, 37% of their mean size (0.08 eV without RPBE)", "signs": "agree"}, "rates": {"about": "By transition-state theory, at kT/h over the highest in free energy of the top and the two sides, with no tunnelling, diffusion or count of equivalent paths. Where two fragments meet, a constant is per site, and is to be multiplied by both coverages. The adsorbate's atoms vibrate harmonically on a rigid slab, with imaginary modes and those under 50 cm⁻¹ raised to that, which understates the entropy of what is loosely bound.", "°C": [200, 300, 400], "forward": {"rev-vdW-DF2_zero_point_change_to_the_top_eV": -0.02, "rev-vdW-DF2_prefactor_over_the_top_at_300_°C_per_s": "5.3e+12", "log10_rate_constant_per_s": {"rev-vdW-DF2": [12.1, 12.2, 12.3], "r²SCAN+rVV10": [12.2, 12.3, 12.4], "optB88-vdW": [12.4, 12.4, 12.5], "RPBE": [12.6, 12.6, 12.7], "range": [0.5, 0.4, 0.4], "range_without_RPBE": [0.3, 0.2, 0.2]}}, "backward": {"rev-vdW-DF2_zero_point_change_to_the_top_eV": -0.01, "rev-vdW-DF2_prefactor_over_the_top_at_300_°C_per_s": "4.3e+12", "log10_rate_constant_per_s": {"rev-vdW-DF2": [8.8, 9.4, 9.9], "r²SCAN+rVV10": [8.1, 8.9, 9.5], "optB88-vdW": [9.0, 9.7, 10.1], "RPBE": [7.9, 8.8, 9.3], "range": [1.1, 0.9, 0.8], "range_without_RPBE": [0.9, 0.8, 0.6]}}}, "in_rev-vdW-DF2": {"apart": {"Mo(CH3)Cl*": "Mo to 6 Mo; C to 2 Mo; Cl to 1 Mo", "Mo(CH3)*": "Mo to 6 Mo; C to 2 Mo", "Cl*": "Cl to 2 Mo"}, "along_the_path": {"before": {"eV_against_the_top_on_the_structures_mesh": -0.05, "parting_Mo1–Cl6_Å": 2.62, "bonded": "Mo to 6 Mo; C to 1 Mo; H to 1 Mo; Cl to 2 Mo"}, "top": {"eV_against_the_top_on_the_structures_mesh": 0.0, "parting_Mo1–Cl6_Å": 3.09, "bonded": "Mo to 6 Mo; C to 1 Mo; H to 1 Mo; Cl to 2 Mo"}, "after": {"eV_against_the_top_on_the_structures_mesh": -0.07, "parting_Mo1–Cl6_Å": 3.79, "bonded": "Mo to 6 Mo; C to 1 Mo; Cl to 2 Mo"}}, "at_the_top": {"bonds_to_the_slab_Å": {"Mo1–Mo(s)": [2.49, 2.52, 2.72, 2.93, 3.0, 3.17], "C2–Mo(s)": [2.47], "H3–Mo(s)": [2.14], "Cl6–Mo(s)": [2.47, 2.54]}, "own_bonds_Å": {"Mo1–C2": 2.17, "C2–H3": 1.14, "C2–H4": 1.1, "C2–H5": 1.11}, "bader_charge_e": -0.76, "bader_charges_e": {"Mo1": 0.33, "C2": -0.47, "H3": -0.02, "H4": 0.02, "H5": 0.01, "Cl6": -0.62}, "work_function_eV": {"clean": 4.45, "with_it": 4.32}, "d_band_centre_of_the_bonded_atoms_when_clean_eV": -0.19, "largest_move_of_a_slab_atom_Å": 0.17, "wavenumbers_cm-1": "59i 81 117 123 139 183 224 246 248 395 525 533 1190 1254 1353 2518 2853 2955", "structure_Å": "Mo1 0.00 0.00 0.77; C2 -0.66 1.85 1.71; H3 -0.69 2.96 1.45; H4 -1.69 1.65 2.08; H5 0.07 1.80 2.54; Cl6 0.43 -2.79 2.03; Mo(s) -1.03 0.21 -1.48; Mo(s) 0.99 -1.69 -1.49; Mo(s) -0.08 2.60 -0.57; Mo(s) 1.93 0.71 -0.68; Mo(s) -3.03 -0.60 0.02; Mo(s) -1.02 -2.42 0.06; Mo(s) 0.98 -4.32 0.08"}}, "run_times": ["a search for a fragment's poses with the learned potential PET-MAD (72 atoms): 484 s on 16 vCPUs (Intel Xeon).", "a search for a step's saddles with the learned potential PET-MAD (72 atoms): 338 s on 16 vCPUs (AMD EPYC).", "rev-vdW-DF2 search for a saddle and its ends in our DFT code, with the learned potential PET-MAD choosing the steps (72 atoms): 1,006 s on 16 vCPUs (Intel Xeon).", "rev-vdW-DF2 relaxation of a slab in our DFT code (66 atoms): 29 s on 16 vCPUs (AMD EPYC).", "rev-vdW-DF2 single point on a slab in our DFT code, with a search for lower electronic states, 3 runs (66 to 72 atoms): 16 to 300 s each on 16 vCPUs (AMD EPYC).", "r²SCAN+rVV10 single point on a slab in our DFT code, with a search for lower electronic states, 2 runs (66 to 72 atoms): 117 to 146 s each on 16 vCPUs (AMD EPYC).", "optB88-vdW single point on a slab in our DFT code, with a search for lower electronic states, 2 runs (66 to 72 atoms): 36 to 81 s each on 16 vCPUs (AMD EPYC).", "RPBE single point on a slab in our DFT code, with a search for lower electronic states, 2 runs (66 to 72 atoms): 34 to 65 s each on 16 vCPUs (AMD EPYC).", "searches for saddles and their ends with a learned potential, and not DFT (72 atoms): 25 s on one shared H100.", "rev-vdW-DF2 force constants of an adsorbate by finite differences in our DFT code (72 atoms): 805 s on 16 vCPUs (AMD EPYC)."]}